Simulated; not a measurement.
{"formula": "CdIn2GeAs4", "space_group": "I-42m", "property": "point defect", "of": {"defect": "Pr on Cd's site"}, "method": {"name": "HSE06 supercell at one k-point, with the atoms held where r²SCAN+rVV10 left them after a search in PBEsol, and corrected for its size, with the 4f electrons of Pr held in the core, as many as Pr³⁺ has", "program": "VASP 6.6.1, with our DFT code for the band gap and the permittivities, and pydefect 0.10.1 for the correction", "known_error": "This sort of defect wasn't checked systematically, but donors' levels deeper than 0.1 eV were 0.3 eV from measured ones on average, and anion vacancies' 0.5 eV; any level at which the 4f shell of Pr gains or loses an electron is missing, and so is any charge that needs one."}, "notes": ["The 4f electrons of Pr are held in the core, so any band edge, level or trapping that they would bring is left out.", "A shallow level's depth isn't the hybrid's own, since the model takes its mass and permittivity from the study in r²SCAN."], "caution": "Some of these results are doubtful; see the notes after them.", "values": {"host_band_gap_eV": 0.47, "stable_charges": [1, 0], "transition_levels": [{"charges": "+1/0", "above_valence_band_eV": 0.47, "below_conduction_band_eV": 0.0, "kind": "shallow donor"}]}, "structure": {"cell": {"a": 6.024, "c": 11.69}, "sites": [["Cd", "2a", 0, 0, 0], ["In", "4d", 0, 0.5, 0.25], ["Ge", "2b", 0, 0, 0.5], ["As", "8i", 0.235, 0.235, 0.3811]], "relaxed_in": "r²SCAN+rVV10", "starting_structure": "a calculated one from the Alexandria database"}, "ground_state": {"method": "r²SCAN+rVV10", "program": "our DFT code", "energy_above_hull_meV_per_atom": 6, "magnetic_order": "none"}, "notes_on_the_results": {"notes": ["Charges from +1 to −3 were calculated, in a supercell of 48 atoms whose images lie 11.2 Å apart. There, at one mean-value k-point, away from Γ, VASP relaxed 17 defect structures with PBEsol, and then, with r²SCAN+rVV10, the best at each charge that the defect held. A relaxation stops, often at its first step in the second functional, once it is predicted to gain under 4 meV more in the first or 8 meV in the second, and that gain is counted. One that runs out of steps may have up to 50 meV left. The size correction (after Kumagai and Oba) uses a static permittivity of 15.4 to 15.5 by axis, from our DFT code's perturbation theory with r²SCAN. That functional gives this crystal a direct gap of only 0.16 eV, so the permittivity is a rough one, from a coarse k-mesh that avoids the points of high symmetry.", "VASP then ran HSE06 on two of the defect's structures and on the perfect cell, with the atoms held. Those are the states that were stable in r²SCAN or might become so, and the hybrid hasn't tested any other charge. The valence-band top is the perfect cell's highest level, moved by r²SCAN's step from its k-point to the true top, and the gap of 0.5 eV is HSE06's by our DFT code.", "As the Fermi level rises through the gap, the defect's charge goes from +1 to 0. (+1/0) is shallow: no deeper state of its electron was found, and a hydrogen-like model with a calculated band mass of 0.051 free-electron masses binds it by under 0.01 eV. No negative state was found to be stable in the gap.", "Counting from the valence-band top, the study from r²SCAN+rVV10's energies, in the same gap, has (+1/0) shallow, under 0.01 eV from the conduction-band bottom by a hydrogen-like model.", "At a charge of +1, it has 4 As at 2.87 Å, where Cd had 4 As at 2.65 Å.", "With so narrow a gap in r²SCAN the bands are far from parabolic, so the band mass is rough, and so is a shallow level's depth. Only the nearest neighbours are listed, so longer bonds may be left out.", "The remaining notes are on the crystal's structure and ground state.", "In r²SCAN+rVV10, a gap as narrow as this crystal's is often half the real one, or less."]}, "run_times": {"this_property": ["Our DFT code, r²SCAN single point, 2 runs (8 atoms): 11 s (75 k-points) and 14 s (200 k-points) on 4 vCPUs (AMD EPYC).", "Our DFT code, r²SCAN single point with band energies, 5 runs (8 atoms, 5×5×5 k-mesh): from 8 s (bands at 4 k-points) to 22 s (bands at 70 k-points) on 4 vCPUs (AMD EPYC), summing to 64 s.", "Our DFT code, HSE06 single point (8 atoms, 75 k-points): 41 s on 16 vCPUs (AMD EPYC).", "Our DFT code, HSE06 single point with band energies (8 atoms, 75 k-points, bands at 3 k-points): 69 s on 16 vCPUs (AMD EPYC).", "Our DFT code, r²SCAN DFPT permittivity and Born charges with their ground state (8 atoms, 75 k-points): 11 min on 4 vCPUs (AMD EPYC).", "Our DFT code, r²SCAN DFPT Γ-point phonons with their ground state (8 atoms, 75 k-points): 10 min on 16 vCPUs (AMD EPYC).", "pydefect, finite-size charge corrections, 19 runs: 2 to 3 s each on 4 vCPUs, summing to 39 s.", "Its runs, timed or not, include those on the perfect crystal, and the semilocal search for the defect's structures."]}}